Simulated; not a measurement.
{"formula": "La2Mg4RhIr", "space_group": "Amm2", "property": "surface energy and work function", "of": {"face": "(1 0 0)", "terminations": ["Mg, with LaIr at 1.61 Å beneath it as cut", "Mg, with LaRh at 1.62 Å beneath it as cut"]}, "method": {"name": "r²SCAN on a slab", "program": "dft", "known_error": "In our r²SCAN tests, work functions were 0.2 eV too low on average and up to 0.7 (37 faces of 16 crystals), and five elements' mean surface energies within 21% of measurement; compounds' are untested."}, "notes": ["The surface stress is rough: in our test on one face of a metal, it went from 0.8 to 1.9 N/m with the mesh and the thickness.", "The cut breaks 18.1 La–Mg (3.47 to 3.50 Å), 13.6 Mg–Mg (2.99 to 3.40 Å), 4.5 Mg–Ir (2.81 Å) and 4.5 Mg–Rh (2.87 Å) bonds per nm², for the two new faces together.", "The slab's two sides differ, so its energy and stress are their means, and any pair of numbers is in the order of the terminations.", "The slab is bare and stoichiometric. A learned potential (PET-OMat) chose its cut and starting positions, from which r²SCAN relaxed it, with its middle held. A reconstruction may have been missed, and no other thickness was tried.", "The values leave out spin–orbit coupling."], "structure": {"cell": {"a": 8.328, "b": 4.288, "c": 10.283}, "sites": [["La", "2a", 0, 0, 0], ["La", "2b", 0.5, 0, 0.1169], ["Mg", "4c", 0.1947, 0, 0.7148], ["Mg", "4c", 0.3063, 0, 0.3966], ["Rh", "2a", 0, 0, 0.2681], ["Ir", "2b", 0.5, 0, 0.8313]], "relaxed_in": "r²SCAN", "starting_structure": "a calculated one from the Open Quantum Materials Database", "slab": {"atoms": 16, "thickness_A": 16.7, "surface_cell": {"a": 4.29, "b": 5.57, "gamma": 67.4}}}, "values": {"mean_surface_energy_J_per_m2": 0.9, "work_function_eV": [3.29, 3.29], "mean_tensile_surface_stress_averaged_over_directions_N_per_m": 1.2, "outer_atoms_move_out_from_slab_middle_A": [{"Mg": -0.07}, {"Mg": -0.06}]}, "ground_state": {"method": "r²SCAN", "program": "dft", "energy_above_hull_meV_per_atom": 5, "magnetic_order": "none"}, "notes_on_the_results": {"notes": ["Another cut of this face gives 0.97 J/m², as the mean of its two sides."]}, "run_times": {"this_property": ["The learned potential PET-OMat, first guess at the structure, which DFT may not use (8 atoms): 12 s on 4 vCPUs (Intel Xeon).", "The learned potential PET-OMat, screening and relaxations of candidate slabs, 3 runs (at most 112 atoms): from 27 s (1 face) to 3.0 min (13 faces) on 16 vCPUs, summing to 4.0 min.", "r²SCAN relaxation in a fixed cell, 5 runs (cell with vacuum): from 48 s (16 atoms, 81 k-points, 5 steps) to 4.5 min (32 atoms, 36 k-points, 10 steps) on 16 vCPUs, summing to 11 min.", "r²SCAN single point, 10 runs: from 27 s (8 atoms, 1,352 k-points) to 3.6 min (48 atoms, 52 k-points, cell with vacuum) on 16 vCPUs, summing to 15 min.", "Together these used 8.0 vCPU-hours.", "These runs were for 5 cuts of its faces together."]}}